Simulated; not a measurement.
{"formula": "ZrPtSn", "space_group": "F-43m", "property": "effective masses", "method": {"name": "r²SCAN without spin–orbit coupling or phonons, as the bare bands' conductivity masses, averaged over each edge's carriers at 300 K", "program": "The DFT code and BoltzTraP2 26.3.1", "known_error": "In our tests against HSE06 with spin–orbit coupling, r²SCAN's mean masses were 8% off for the electrons of 12 semiconductors and 13% off for the holes of nine, which were mostly too light."}, "notes": ["The distance to the next band is the least at one k-point, among the states within 0.1 eV of the edge.", "Spin–orbit coupling on its heavy atoms can change the masses markedly.", "Spin–orbit coupling splits a degenerate valence top, and in our tests on nine cubic crystals made the holes' density-of-states mass 1.8 times lighter.", "The remaining notes are on the crystal's structure and ground state.", "In an intermetallic compound, boride, carbide or silicide of a transition metal, the gap in r²SCAN can be too wide as well as too narrow.", "With spin–orbit coupling a gap in r²SCAN is usually too narrow, so it needn't be nearer the real one than the gap without."], "structure": {"cell": {"a": 6.378}, "sites": [["Zr", "4a", 0, 0, 0], ["Pt", "4c", 0.25, 0.25, 0.25], ["Sn", "4b", 0.5, 0.5, 0.5]], "relaxed_in": "r²SCAN", "starting_structure": "a calculated one from the Materials Project"}, "values": {"electron_mass_mₑ": 0.86, "electron_density_of_states_mass_mₑ": 1.9, "effective_density_of_conduction_states_at_300_K_per_cm3": 6.6e+19, "conduction_bottom_at": "X", "distance_to_the_next_conduction_band_eV": 0.51, "hole_mass_mₑ": 0.77, "hole_density_of_states_mass_mₑ": 2.7, "effective_density_of_valence_states_at_300_K_per_cm3": 1.1e+20, "valence_top_at": "Γ", "distance_to_the_next_valence_band_eV": 0.0}, "ground_state": {"method": "r²SCAN", "program": "dft", "energy_above_hull_meV_per_atom": 0, "magnetic_order": "none"}, "notes_on_the_results": {"notes": ["Three bands meet at the valence top."]}, "run_times": {"this_property": ["r²SCAN single point with band energies, 6 runs (3 atoms, 5×5×5 k-mesh): from 6 s (bands at 35 k-points) to 13 s (bands at 213 k-points) on 4 vCPUs (AMD EPYC), summing to 58 s.", "BoltzTraP2, band interpolation and Boltzmann transport (3 atoms, 4 bands, 510 irreducible k-points): 41 s on 4 vCPUs (AMD EPYC).", "Together these used 6.6 vCPU-minutes."]}}